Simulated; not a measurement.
{"formula": "Cu3FeCmTi3O12", "space_group": "R-3", "property": "refractive index and optical absorption", "method": {"name": "r²SCAN+U by independent particles, moved to HSE06's gap, without excitons, local fields, phonons or spin–orbit coupling", "program": "dft", "known_error": "We have no test on magnets, and in our tests on 54 other crystals with direct gaps over 1.2 eV, it missed the refractive index measured below the gap by 3% on average."}, "notes": ["The onsets share the error of HSE06's gap. We have no test on such magnets, and in our tests on four magnetic dioxides of actinides HSE06 missed the measured gap by 0.3 eV on average.", "Coordinates of k are in the reciprocal axes of the conventional cell.", "The remaining notes are on the crystal's structure and ground state.", "Nearly all the compounds of Cm from which the hull is built are copies of like elements' compounds, so a missing competing phase is likelier than usual.", "r²SCAN binds monovalent Cu in oxides too weakly against divalent Cu and the metal, by about 0.1 eV for each Cu atom in our test against measurement. So it makes Cu₂O unstable against CuO and Cu, though the real one is stable.", "r²SCAN+U can choose the wrong magnetic order, or give one to a crystal that really has none."], "caution": "Some of these results are doubtful; see the notes after them.", "structure": {"cell": {"a": 10.526, "c": 6.427}, "sites": [["Cu", "9d", 0.5, 0, 0.5], ["Fe", "3a", 0, 0, 0], ["Cm", "3b", 0, 0, 0.5], ["Ti", "9e", 0.5, 0, 0], ["O", "18f", 0.0172, 0.1624, 0.1858], ["O", "18f", 0.0417, 0.2592, 0.5841]], "relaxed_in": "r²SCAN+U (U = 2.5 eV on Fe and 1.4 eV on Ti)", "starting_structure": "a guess, made by putting other elements into another crystal's structure, with its cell estimated from like compounds, by learned potentials and a fit to DFT's volumes"}, "values": {"refractive_index_at_long_wavelengths": 2.41, "electronic_permittivity": 5.8, "refractive_index_at_589_nm": 2.54, "refractive_index_at_589_nm_by_polarisation": {"across c": 2.55, "along c": 2.53}, "birefringence_at_long_wavelengths": 0.02, "birefringence_at_589_nm": 0.02, "abbe_number": 12, "onset_of_direct_absorption_at_1_per_μm_eV": 2.97, "onset_above_band_gap_eV": 0.16, "onset_of_direct_absorption_at_10_per_μm_eV": 3.3, "direct_absorption_at_589_nm_per_μm": 0, "efficiency_of_an_ideal_solar_cell_0.5_μm_thick_by_direct_absorption_percent": 4.9}, "ground_state": {"method": "r²SCAN+U", "program": "dft", "energy_above_hull_meV_per_atom": 19, "magnetic_order": "ferrimagnetic"}, "notes_on_the_results": {"notes": ["Every transition is moved up by 1.47 eV, which makes the least direct gap 2.85 eV, as in HSE06. The band gap in HSE06 is 2.81 eV, and without a phonon or the flip of a spin nothing is absorbed between the two.", "The transition across r²SCAN+U's least direct gap, at the zone-boundary point k = (0.5, 0, 0.5), is forbidden or nearly so: its Kane energy 2|p|²/m is under 0.01 eV. The first transition at that point whose mean Kane energy is 1 eV or more lies 1.86 eV higher.", "The polarisations' onsets lie close together: their spread, from where one reaches 1 per μm to where all do, is 0.03 eV.", "Up to 10 eV, the mean ε₂, smoothed by 0.1 eV, has peaks of 3.8 at 4.0 eV, 6.1 at 5.5 eV, 5.1 at 7.7 eV and 5.7 at 9.3 eV.", "Sunlight (AM1.5G) offers 3.0 mA/cm² above the band gap of 2.81 eV, of which a film 500 nm thick on a mirror, with no reflection at its front, absorbs 2.1. With only the radiative loss of a perfect absorber with that gap, a film's efficiency would be 4.9%. That is as uncertain as the absorption near the edge.", "The shift exceeds the gap that it corrects, so the strength of the absorption near the edge is uncertain. Where that absorption is strong, the index is uncertain too, even at long wavelengths. In a magnet one shift for all transitions is crude, and those within an ion's own shell, which colour many such crystals, are missing. If p, d or f levels of Cm form a band edge, spin–orbit coupling mixes them, which can brighten a weak or forbidden transition, though not one that parity forbids. r²SCAN+U misplaces the f levels of Cm, so the transitions from or to them are unreliable.", "The remaining notes are on the crystal's structure and ground state.", "The crystal has moments on Cu, which has no U, and in our tests on such compounds the gap in r²SCAN+U was typically a third of HSE06's."]}, "run_times": {"this_property": ["HSE06 single point with band energies (20 atoms, 32 k-points, bands at 2 k-points, spin-polarised): 2.2 min on 16 vCPUs (Intel Xeon).", "r²SCAN+U single point with independent-particle optics, 2 runs (20 atoms, 6×6×6 k-mesh, spin-polarised): 75 s (1 k-point for the optics, 57 empty bands) and 18 min (82 empty bands, k·p interpolation between the k-points) on 16 vCPUs (Intel Xeon).", "Together these used 5.7 vCPU-hours."]}}